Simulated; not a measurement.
{"formula": "Sc2NiCuC", "space_group": "P4/mmm", "property": "electric field gradients and quadrupole couplings", "method": {"name": "r²SCAN", "program": "our DFT code", "known_error": "In our tests on 74 crystals, 83 quadrupole couplings of various elements lay typically 10% from the measured ones, and within 25% four times in five, though small ones can be far off."}, "notes": ["The gradients are for atoms at rest. Vzz is the tensor's principal value of largest size. A coupling is the size of eQVzz/h, for the isotope's tabulated quadrupole moment Q (Stone, IAEA, INDC(NDS)-0833, 2021).", "The gradient at Ni is less sure than the known error says. In our repeats of gradients over 0.3 × 10²¹ V/m² that passed our other checks, our DFT code's and VASP's sizes differed by over a quarter at 17 of 48 sites of Ni and 12 of 44 of Ir, against 4% of all others."], "caution": "Some of these results are doubtful; see the notes after them.", "structure": {"cell": {"a": 4.515, "c": 3.617}, "sites": [["Sc", "2e", 0, 0.5, 0.5], ["Ni", "1a", 0, 0, 0], ["Cu", "1c", 0.5, 0.5, 0], ["C", "1b", 0, 0, 0.5]], "relaxed_in": "r²SCAN", "starting_structure": "a calculated one from the Alexandria database"}, "values": {"sites": {"Sc": {"Vzz_1e21_V_per_m2": -8.53, "asymmetry": 0.14, "isotope": "45Sc", "quadrupole_coupling_size_MHz": 45.4, "highest_NQR_line_MHz": 9.7}, "Ni": {"Vzz_1e21_V_per_m2": -6.13, "asymmetry": 0.0, "isotope": "61Ni", "quadrupole_coupling_size_MHz": 24.0, "highest_NQR_line_MHz": 12.0}, "Cu": {"Vzz_1e21_V_per_m2": -0.83, "asymmetry": 0.0, "Vzz_axis": "along c", "isotope": "63Cu", "quadrupole_coupling_size_MHz": 4.44, "highest_NQR_line_MHz": 2.22}, "C": {"Vzz_1e21_V_per_m2": -1.1, "asymmetry": 0.0}}}, "ground_state": {"method": "r²SCAN", "program": "our DFT code", "energy_above_hull_meV_per_atom": 106, "magnetic_order": "none"}, "notes_on_the_results": {"notes": ["By Löwdin's projections, Cu's d orbitals hold 9.74 electrons, and dxy + dx²−y² − (dxz + dyz)/2 − dz² is +0.04, with z along the axis of Vzz. These counts move charge from anions to cations, so they compare only between sites with like neighbours, and to about 0.03 electron. A positive imbalance makes Vzz more positive, but uneven p orbitals, which aren't counted, often outweigh it.", "At Sc, Ni and C, a coarser mesh of k-points may change the gradient by up to a quarter, or by 0.04 × 10²¹ V/m² where it is small."]}, "run_times": {"this_property": ["Our DFT code, r²SCAN single point with electric field gradients, 2 runs (5 atoms): 23 s (2,352 k-points) and 40 s (5,400 k-points) on 4 vCPUs (Intel Xeon).", "Our DFT code, r²SCAN single point (5 atoms, 1,152 k-points): 16 s on 4 vCPUs (AMD EPYC).", "Together these used 5.3 vCPU-minutes."]}}